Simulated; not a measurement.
{"formula": "Cs2Ag2UTe4", "space_group": "C2/m", "property": "magnetic ground state among collinear orders", "method": {"name": "r²SCAN+rVV10", "program": "dft", "known_error": "On compounds of Ce, Yb and the actinides in our tests, it told rightly whether a magnet has a net moment or is an antiferromagnet in 29 of 41, and gave moments to 30 of 43 that have no magnetic order. Its competing phases and elements may have used any of our builds. Put on one zero, their energies agreed within 0.13 meV per atom in nine of ten, but about one magnetic run in fifty ended in another state."}, "notes": ["The moments are spins alone, and a site's is that within a sphere whose radius is about 0.4 of its atom's shortest bond.", "A label such as Te1 counts that element's sites, in the structure's order.", "A partly filled 5f shell has several states in r²SCAN, and a calculation can end in one that is up to 0.1 eV per atom above the lowest, with another gap and another ranking of the magnetic orders.", "The moments on uranium are the spins alone, without the orbital moment, which opposes the spin and is usually as large or larger. The real moments on uranium, and their order, may be quite different, or they may vanish.", "Spin–orbit coupling, which is left out, splits the 5f bands of uranium, and may change the band gap markedly."], "caution": "Some of these results are doubtful; see the notes after them.", "values": {"magnetic_order": "ferromagnetic", "kind_of_order_is_decided_in_this_method": false, "net_moment_μB_per_formula_unit": 2.0, "magnetisation_T": 0.074, "site_moments_μB": {"U": 2.19, "Te1": -0.06, "Te2": -0.05}, "list_of_orders": [{"order": "spins opposed in all of the U–U pairs at 4.54 Å, half at 8.52 Å and none at 8.93 Å", "energy_meV_per_magnetic_atom": -27}, {"order": "spins opposed in all of the U–U pairs at 4.54 Å, half at 8.52 Å and all at 8.93 Å", "energy_meV_per_magnetic_atom": -27}, {"order": "spins opposed in none of the U–U pairs at 4.54 Å, all at 8.52 Å and none at 8.93 Å", "energy_meV_per_magnetic_atom": -3.8}, {"order": "spins opposed in none of the U–U pairs at 4.54 Å, all at 8.52 Å and all at 8.93 Å", "energy_meV_per_magnetic_atom": -3.5}, {"order": "parallel spins", "energy_meV_per_magnetic_atom": 0}]}, "structure": {"cell": {"a": 16.43, "b": 4.544, "c": 8.929, "beta": 108.72}, "sites": [["Cs", "4i", 0.134, 0, 0.5682], ["Ag", "4i", 0.3171, 0, 0.0155], ["U", "2a", 0, 0, 0], ["Te", "4i", 0.1924, 0, 0.1816], ["Te", "4i", 0.4858, 0, 0.2289]], "relaxed_in": "r²SCAN+rVV10", "starting_structure": "a calculated one from the Alexandria database"}, "ground_state": {"method": "r²SCAN+rVV10", "program": "dft", "energy_above_hull_meV_per_atom": 0}, "notes_on_the_results": {"notes": ["By their coarse meshes of k-points, the list's energies can be several meV off.", "The magnetic order is undecided, since the states that were compared may fill their orbitals differently. The values are for the one that ends lowest.", "This is the lowest state found from seven collinear starts. The list's distances and energies, per U, are from rougher runs with fewer k-points, on the structure relaxed from parallel spins. With the two compared states relaxed and with the full k-points, the best other state lies 5.4 meV per U higher. The list leaves out further states, from −0.1 up.", "The rougher runs and the final ones disagree by far more than their k-points explain, so they probably reached different fillings of the orbitals. So the differences from parallel spins in the list aren't couplings of the spins, and the order is in doubt.", "Its bands and formation energy have no values with spin–orbit coupling, since the further runs for that didn't find the crystal's gap again, even without the coupling.", "The sizes of their spin moments in μB with the coupling, and in brackets without it, are: U 2.06 (2.18), net 1.91 (2.00) per formula unit.", "In r²SCAN+rVV10, a gap as narrow as this crystal's is often half the real one, or less."]}}